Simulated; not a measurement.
{"formula": "TiTa2Ir", "space_group": "Ama2", "property": "electric field gradients and quadrupole couplings", "method": {"name": "r²SCAN", "program": "dft", "known_error": "These runs use's own PAW data, which differ from the ground state's."}, "notes": ["The gradients are for atoms at rest. Vzz is the tensor's principal value of largest size. A coupling is the size of eQVzz/h, for the isotope's tabulated quadrupole moment Q (Stone, IAEA, INDC(NDS)-0833, 2021). A site's number counts its element's sites in the structure's order.", "Spin–orbit coupling is left out, which can move the gradients at and beside Ta and Ir. In our tests it moved some heavy elements' by next to nothing, and Bi's in Bi₂Se₃ by over half."], "caution": "Some of these results are doubtful; see the notes after them.", "values": {"sites": {"Ti": {"Vzz_1e21_V_per_m2": 2.01, "asymmetry": 0.4, "isotope": "49Ti", "quadrupole_coupling_size_MHz": 12.0, "highest_NQR_line_MHz": 2.54}, "Ta1": {"Vzz_1e21_V_per_m2": 20.9, "asymmetry": 0.03, "isotope": "181Ta", "quadrupole_coupling_size_MHz": 1602, "highest_NQR_line_MHz": 343}, "Ta2": {"Vzz_1e21_V_per_m2": 30.5, "asymmetry": 0.13, "isotope": "181Ta", "quadrupole_coupling_size_MHz": 2337, "highest_NQR_line_MHz": 500}, "Ir": {"Vzz_1e21_V_per_m2": -4.07, "asymmetry": 0.83, "Vzz_axis": "at 27° to its shortest bond (to Ta)", "isotope": "191Ir", "quadrupole_coupling_size_MHz": 80.3, "highest_NQR_line_MHz": 44.6}}}, "structure": {"cell": {"a": 5.122, "b": 7.175, "c": 7.166}, "sites": [["Ti", "4b", 0.25, 0.1236, 0], ["Ta", "4a", 0, 0, 0.3701], ["Ta", "4b", 0.25, 0.3735, 0.2499], ["Ir", "4b", 0.25, 0.248, 0.624]], "relaxed_in": "r²SCAN", "starting_structure": "a calculated one from the Open Quantum Materials Database"}, "ground_state": {"method": "r²SCAN", "program": "dft", "energy_above_hull_meV_per_atom": 0, "magnetic_order": "none"}, "notes_on_the_results": {"notes": ["By Löwdin's projections in the DFT code, Ir's d orbitals hold 7.84 electrons, and dxy + dx²−y² − (dxz + dyz)/2 − dz² is +0.01, with z along the axis of Vzz. These counts move charge from anions to cations, so they compare only between sites with like neighbours, and to about 0.03 electron. A positive imbalance makes Vzz more positive, but uneven p orbitals, which aren't counted, often outweigh it.", "The gradient at Ir is less sure than the known error says.", "At Ti, Ta1 and Ta2, a coarser mesh of k-points may change the gradient by up to a quarter, or by 0.04 × 10²¹ V/m² where it is small.", "Where the asymmetry is near 1, Vzz's sign and axis say little."]}, "run_times": {"this_property": ["r²SCAN single point with electric field gradients (8 atoms, 2,816 k-points): 4.6 min on 4 vCPUs (Intel Xeon).", "r²SCAN single point with electric field gradients on a coarser k-mesh as a check (8 atoms, 1,400 k-points): 3.7 min on 4 vCPUs (Intel Xeon).", "r²SCAN single point (8 atoms, 700 k-points): 46 s on 4 vCPUs (AMD EPYC).", "Together these used 36 vCPU-minutes."]}}